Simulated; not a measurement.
{"series": "Exchange of X in Ir(chd)X with H2, in the gas", "what_changes": "the ligand X", "about": "These values are gathered from the members' own records, and the series may have further members that aren't given here. A pair of members is compared in the methods that have both. The methods disagree on it if two put it in opposite orders, each by more than any stated margin, and it's otherwise too close to tell if one is within that margin. Signs are counted likewise. A percentage is null where the mean size is within the margin. Agreement between methods doesn't show that they're right.", "quantities": [{"quantity": "the reaction's enthalpy at 298 K, in kJ/mol", "methods_and_checks": ["Single points, in Gaussian bases, on PBE0-D3(BJ) structures, with shared vibrational and spin–orbit terms. CCSD(T) is in a triple-zeta basis, with MP2's correction to quadruple zeta. A member may never have been made. The check that follows covers only the members that are marked as within it. On 30 measured exchange enthalpies (nearly all the mean, per ligand, of replacing all of a centre's halides, methyls or hydrides with HF or water), ωB97M-V is off by a mean of 5 kJ/mol (11%), and passes the marks that were set beforehand."], "members": [{"member": "IrCp(chd) (X = Cp)", "ωB97M-V": 250.7, "PBE0-D3(BJ)": 244.0, "r²SCAN-D4": 235.4, "ωB97M(2)": 274.4, "CCSD(T)": 248.3}, {"member": "Ir(MeCp)(chd) (X = MeCp, methylcyclopentadienyl)", "ωB97M-V": 252.6, "PBE0-D3(BJ)": 244.8, "r²SCAN-D4": 236.0, "ωB97M(2)": 277.5, "CCSD(T)": 251.6}, {"member": "Ir(EtCp)(chd) (X = EtCp, ethylcyclopentadienyl)", "ωB97M-V": 255.4, "PBE0-D3(BJ)": 246.9, "r²SCAN-D4": 237.2, "ωB97M(2)": 280.4, "CCSD(T)": 254.3}, {"member": "Ir(C5Me5)(chd) (X = C5Me5, pentamethylcyclopentadienyl)", "ωB97M-V": 264.1, "PBE0-D3(BJ)": 256.3, "r²SCAN-D4": 246.1, "ωB97M(2)": 292.2, "CCSD(T)": 264.2}, {"member": "Ir(allyl)(chd) (X = allyl, allyl)", "ωB97M-V": 100.7, "PBE0-D3(BJ)": 101.8, "r²SCAN-D4": 103.8, "ωB97M(2)": 115.5, "CCSD(T)": 100.5}, {"member": "Ir(acac)(chd) (X = acac, acetylacetonato)", "ωB97M-V": 158.2, "PBE0-D3(BJ)": 148.1, "r²SCAN-D4": 161.3, "ωB97M(2)": 173.2, "CCSD(T)": 163.1}, {"member": "Ir(hfac)(chd) (X = hfac, hexafluoroacetylacetonato)", "ωB97M-V": 176.4, "PBE0-D3(BJ)": 169.0, "r²SCAN-D4": 184.5, "ωB97M(2)": 192.1}, {"member": "Ir(thd)(chd) (X = thd, 2,2,6,6-tetramethyl-3,5-heptanedionato)", "ωB97M-V": 158.1, "PBE0-D3(BJ)": 148.4, "r²SCAN-D4": 161.3, "ωB97M(2)": 174.5}, {"member": "Ir(Me-amd)(chd) (X = Me-amd, N,N'-dimethylacetamidinato)", "ωB97M-V": 138.3, "PBE0-D3(BJ)": 135.5, "r²SCAN-D4": 139.6, "ωB97M(2)": 156.9, "CCSD(T)": 148.6}, {"member": "Ir(iPr-amd)(chd) (X = iPr-amd, N,N'-diisopropylacetamidinato)", "ωB97M-V": 154.2, "PBE0-D3(BJ)": 148.4, "r²SCAN-D4": 151.1, "ωB97M(2)": 173.9, "CCSD(T)": 164.6}], "agreement": {"margin": 4.0, "all methods": {"on_each_member's_sign": {"agree": 10, "disagree": 0}, "on_each_pair's_order": {"agree": 39, "disagree": 0, "too_close_to_tell": 6}}, "PBE0-D3(BJ) against ωB97M-V": {"on_each_member's_sign": {"agree": 10, "disagree": 0}, "on_each_pair's_order": {"agree": 39, "disagree": 0, "too_close_to_tell": 6}, "mean_difference": -6.55, "mean_absolute_difference_as_percent_of_the_mean_size": 3.5, "mean_absolute_difference_in_changes_between_members_as_percent_of_their_mean_size": 5.4}, "r²SCAN-D4 against ωB97M-V": {"on_each_member's_sign": {"agree": 10, "disagree": 0}, "on_each_pair's_order": {"agree": 39, "disagree": 0, "too_close_to_tell": 6}, "mean_difference": -5.24, "mean_absolute_difference_as_percent_of_the_mean_size": 4.7, "mean_absolute_difference_in_changes_between_members_as_percent_of_their_mean_size": 17.6}, "ωB97M(2) against ωB97M-V": {"on_each_member's_sign": {"agree": 10, "disagree": 0}, "on_each_pair's_order": {"agree": 40, "disagree": 0, "too_close_to_tell": 5}, "mean_difference": 20.2, "mean_absolute_difference_as_percent_of_the_mean_size": 10.6, "mean_absolute_difference_in_changes_between_members_as_percent_of_their_mean_size": 8.4}, "CCSD(T) against ωB97M-V": {"on_each_member's_sign": {"agree": 8, "disagree": 0}, "on_each_pair's_order": {"agree": 25, "disagree": 0, "too_close_to_tell": 3}, "mean_difference": 2.62, "mean_absolute_difference_as_percent_of_the_mean_size": 1.9, "mean_absolute_difference_in_changes_between_members_as_percent_of_their_mean_size": 7.8}}}, {"quantity": "the saddle point's enthalpy over the separate reactants at 298 K, in kJ/mol", "methods_and_checks": ["Single points, in Gaussian bases, on PBE0-D3(BJ) structures, with shared vibrational and spin–orbit terms. CCSD(T) is in a triple-zeta basis, with MP2's correction to quadruple zeta. A member may never have been made. The check that follows covers only the members that are marked as within it. A check on 9 measured activation energies (of β-hydride elimination from alkyls of B, Al and Ga, and of the decay of SiH4, Si2H6 and GeH4) missed its marks, as only 5 gave a saddle in PBE0. With ωB97M-V added for such saddles, 9 of the same cases give one, and ωB97M-V is off by a mean of 10 kJ/mol (6.3%), and most on Si2H6, whose saddle lies under its products. Its changes between like molecules are 83% off, and too few are clear for a verdict. Any complex of the two reactants isn't calculated here. Where a Lewis acid meets a base such as NH3 or H2O, the barrier from their complex can be higher by 100 kJ/mol or more."], "members": [{"member": "IrCp(chd) (X = Cp)", "note": "In enthalpy the saddle lies below the separate products, so parting those takes more than this barrier. Oxidative addition followed by reductive elimination, a common path on a centre with d electrons to spare, wasn't searched.", "ωB97M-V": 159.9, "PBE0-D3(BJ)": 141.2, "r²SCAN-D4": 125.5, "ωB97M(2)": 162.1, "CCSD(T)": 154.3}, {"member": "Ir(MeCp)(chd) (X = MeCp, methylcyclopentadienyl)", "note": "In enthalpy the saddle lies below the separate products, so parting those takes more than this barrier. Oxidative addition followed by reductive elimination, a common path on a centre with d electrons to spare, wasn't searched.", "ωB97M-V": 158.0, "PBE0-D3(BJ)": 143.5, "r²SCAN-D4": 132.3, "ωB97M(2)": 160.7, "CCSD(T)": 154.0}, {"member": "Ir(EtCp)(chd) (X = EtCp, ethylcyclopentadienyl)", "note": "In enthalpy the saddle lies below the separate products, so parting those takes more than this barrier. Oxidative addition followed by reductive elimination, a common path on a centre with d electrons to spare, wasn't searched.", "ωB97M-V": 165.6, "PBE0-D3(BJ)": 148.2, "r²SCAN-D4": 132.5, "ωB97M(2)": 166.8, "CCSD(T)": 159.1}, {"member": "Ir(C5Me5)(chd) (X = C5Me5, pentamethylcyclopentadienyl)", "note": "In enthalpy the saddle lies below the separate products, so parting those takes more than this barrier. Oxidative addition followed by reductive elimination, a common path on a centre with d electrons to spare, wasn't searched.", "ωB97M-V": 158.5, "PBE0-D3(BJ)": 139.7, "r²SCAN-D4": 123.2, "ωB97M(2)": 160.7}, {"member": "Ir(acac)(chd) (X = acac, acetylacetonato)", "note": "PBE0-D3(BJ) gave no saddle here that could be followed down to both sides, so for this barrier the structures and vibrations of the saddle and the reactants are ωB97M-V's. In enthalpy the saddle lies below the separate products, so parting those takes more than this barrier. Oxidative addition followed by reductive elimination, a common path on a centre with d electrons to spare, wasn't searched.", "ωB97M-V": 110.6, "PBE0-D3(BJ)": 99.2, "r²SCAN-D4": 102.8, "ωB97M(2)": 115.0, "CCSD(T)": 118.6}, {"member": "Ir(hfac)(chd) (X = hfac, hexafluoroacetylacetonato)", "note": "In enthalpy the saddle lies below the separate products, so parting those takes more than this barrier. Oxidative addition followed by reductive elimination, a common path on a centre with d electrons to spare, wasn't searched.", "ωB97M-V": 99.2, "PBE0-D3(BJ)": 81.6, "r²SCAN-D4": 84.9, "ωB97M(2)": 104.3}, {"member": "Ir(thd)(chd) (X = thd, 2,2,6,6-tetramethyl-3,5-heptanedionato)", "note": "In enthalpy the saddle lies below the separate products, so parting those takes more than this barrier. Oxidative addition followed by reductive elimination, a common path on a centre with d electrons to spare, wasn't searched.", "ωB97M-V": 107.8, "PBE0-D3(BJ)": 91.8, "r²SCAN-D4": 96.4, "ωB97M(2)": 113.0}, {"member": "Ir(Me-amd)(chd) (X = Me-amd, N,N'-dimethylacetamidinato)", "note": "In enthalpy the saddle lies below the separate products, so parting those takes more than this barrier. Oxidative addition followed by reductive elimination, a common path on a centre with d electrons to spare, wasn't searched.", "ωB97M-V": 56.3, "PBE0-D3(BJ)": 42.1, "r²SCAN-D4": 47.0, "ωB97M(2)": 57.7, "CCSD(T)": 63.6}, {"member": "Ir(iPr-amd)(chd) (X = iPr-amd, N,N'-diisopropylacetamidinato)", "note": "In enthalpy the saddle lies below the separate products, so parting those takes more than this barrier. Oxidative addition followed by reductive elimination, a common path on a centre with d electrons to spare, wasn't searched.", "ωB97M-V": 52.4, "PBE0-D3(BJ)": 39.0, "r²SCAN-D4": 43.9, "ωB97M(2)": 53.7}], "agreement": {"margin": 4.0, "all methods": {"on_each_member's_sign": {"agree": 9, "disagree": 0}, "on_each_pair's_order": {"agree": 30, "disagree": 0, "too_close_to_tell": 6}}, "PBE0-D3(BJ) against ωB97M-V": {"on_each_member's_sign": {"agree": 9, "disagree": 0}, "on_each_pair's_order": {"agree": 31, "disagree": 0, "too_close_to_tell": 5}, "mean_difference": -15.8, "mean_absolute_difference_as_percent_of_the_mean_size": 13.3, "mean_absolute_difference_in_changes_between_members_as_percent_of_their_mean_size": 5.9}, "r²SCAN-D4 against ωB97M-V": {"on_each_member's_sign": {"agree": 9, "disagree": 0}, "on_each_pair's_order": {"agree": 30, "disagree": 0, "too_close_to_tell": 6}, "mean_difference": -20.0, "mean_absolute_difference_as_percent_of_the_mean_size": 16.8, "mean_absolute_difference_in_changes_between_members_as_percent_of_their_mean_size": 26.8}, "ωB97M(2) against ωB97M-V": {"on_each_member's_sign": {"agree": 9, "disagree": 0}, "on_each_pair's_order": {"agree": 31, "disagree": 0, "too_close_to_tell": 5}, "mean_difference": 2.86, "mean_absolute_difference_as_percent_of_the_mean_size": 2.4, "mean_absolute_difference_in_changes_between_members_as_percent_of_their_mean_size": 3.6}, "CCSD(T) against ωB97M-V": {"on_each_member's_sign": {"agree": 5, "disagree": 0}, "on_each_pair's_order": {"agree": 9, "disagree": 0, "too_close_to_tell": 1}, "mean_difference": -0.16, "mean_absolute_difference_as_percent_of_the_mean_size": 4.8, "mean_absolute_difference_in_changes_between_members_as_percent_of_their_mean_size": 15.6}}}]}